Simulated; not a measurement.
{"material": "amorphous SiO₂/largely crystalline HfO₂ with an oxide layer of 75% Pb and 25% Cs", "family": "dipole layers between amorphous silica and largely crystalline hafnia", "design": {"dopant": "Cs", "codopant": "Pb", "share": 75}, "added_cations_1e14_per_cm2": {"Cs": 1.81, "Pb": 5.44}, "method": "Learned potentials made this structure. NEP89 quenched the two films, and PET-MAD relaxed them, and then, with every mass set to 25 u, melted the middle of the stack at 5000 K, held it at 3200 K for 4.5 ps, cooled it to 1400 K in 9 ps and then to 100 K, and relaxed it. r²SCAN at 500 eV (PAW, Γ point, dipole correction) then relaxed it for up to 12 steps, towards 0.12 eV/Å. Atoms tagged 0 stayed where the potentials put them, and those tagged 2 moved as one body. The undoped stacks' and crystalline oxides' values were calculated beforehand in the DFT code, with the same PAW files. A threshold shift is the vacuum step of a blank, which is the same stack with a layer of HfO₂, less this stack's.", "check_against_measurements": "This method missed its check: for six elements, differences between mean shifts were 0.32 V off, where 0.25 was allowed and predicting no change gives 0.44. That supports a large change's direction, and not its size. The other quantities are unchecked. No measured shift was compared for Cs. No measured shift was compared for Pb.", "limits": "There is no silicon channel, gate metal or fixed charge, and the layer was put at the interface by hand. The potentials have no explicit long-range electrostatics. PET-MAD's energies favour large dipoles more than r²SCAN's do, so it probably exaggerates differences between layers. The slab's free faces can set its gap. The melt's height is fixed by an assumed volume for each oxide, which the added thickness mostly repeats.", "note": "This is one small glass. Its step scatters from glass to glass by 0.6 to 1.2 V, depending on the layer, so only the mean of many is a prediction. A state's shares are as the DFT code divides it among the atoms, and another division would give other shares.", "zero_of_the_shifts": "The blank only adds HfO₂ to HfO₂, which should shift nothing, yet its vacuum step lies 0.26 ± 0.05 V from that of the stack with no layer, for an unknown cause. So the zero of these shifts is unsure by about that much, and those from the blank were mostly more negative than the measured ones.", "threshold_shift_of_all_cells_V": {"mean": -1.32, "standard_error": 0.08, "cells": 127, "mean_from_the_stack_with_no_layer": -1.052}, "r2SCAN": {"vacuum_step_hafnia_less_silica_eV": -0.879, "slab_gap_eV": 3.711, "highest_filled_state_shares": {"O": 0.75, "Si": 0.0, "Hf": 0.03, "Pb": 0.22, "Cs": 0.0}, "lowest_empty_state_shares": {"O": 0.39, "Si": 0.0, "Hf": 0.06, "Pb": 0.53, "Cs": 0.01}, "threshold_shift_V": -0.743, "largest_force_left_eV_per_angstrom": 0.103, "dopants": {"Cs": {"effective_coordination_number": 5.54, "oxygen_bond_angstrom": 3.161, "share_of_its_oxygens_on_Si": 0.67, "share_of_its_oxygens_on_Hf": 0.42}, "Pb": {"effective_coordination_number": 3.44, "oxygen_bond_angstrom": 2.328, "share_of_its_oxygens_on_Si": 0.2, "share_of_its_oxygens_on_Hf": 0.87}}, "Si_O_Si_bridges": 47, "oxygens_on_one_Si": 3, "O_O_bonds": 0}, "structure_from_the_learned_potentials": {"cell_angstrom": [10.5, 10.5, 30.0], "elements": "O Si O Si O O O Si Si Si Si O O O O O O O Si O O O O O O O O Si Si O O O Si Si Si Si O O O O O Si O Si Si O O Si O O O Si Si Si O O Si O O O O O O O O O O Si Si O O Si O O O O Hf O Hf O Hf O O O O O O O Hf O O O O Hf O Hf Hf Hf Hf Hf O O O O O O O O Hf Hf O O O O O O O O Hf Hf O O Hf O Hf O O Hf O Hf O Hf O O Hf O Hf O Hf Hf O Hf O O Pb Pb Cs O Pb O Pb O O O Pb Cs O O Pb", "tags": "111000110111011110001100110111010010110011110001111000000001000001000001122112111111121221121221221122221211112111222112122222222112112122121122111111111111111", "positions_angstrom": [[9.326, 3.437, 11.143], [4.468, 1.39, 13.73], [6.643, 2.306, 10.153], [8.991, 2.382, 6.451], [5.299, 9.043, 7.35], [9.316, 6.219, 5.365], [2.921, 1.363, 13.178], [9.552, 1.692, 11.404], [4.609, 7.704, 7.933], [2.059, 5.028, 11.43], [6.712, 2.403, 11.769], [1.732, 10.201, 10.292], [9.418, 9.768, 7.712], [0.648, 2.1, 11.881], [7.135, 5.312, 9.863], [3.072, 6.332, 11.48], [4.386, 5.127, 9.628], [3.86, 3.095, 8.238], [1.38, 1.75, 6.81], [6.755, 5.609, 5.357], [2.624, 3.826, 12.355], [4.562, 7.695, 9.58], [10.026, 8.776, 5.364], [5.055, 3.831, 6.098], [6.509, 3.972, 12.165], [8.982, 1.216, 9.891], [8.08, 2.36, 7.805], [4.455, 6.42, 10.584], [9.67, 4.979, 11.262], [1.151, 8.659, 12.373], [10.437, 7.407, 7.563], [8.098, 1.726, 12.328], [5.292, 5.45, 6.031], [2.692, 6.386, 6.382], [2.593, 0.81, 9.504], [8.342, 5.941, 8.991], [5.712, 6.428, 11.643], [9.714, 5.64, 9.784], [0.071, 2.704, 6.723], [8.96, 0.892, 5.746], [1.956, 4.467, 9.898], [2.231, 2.266, 12.008], [0.575, 5.398, 11.983], [0.516, 9.513, 11.168], [9.948, 10.167, 6.214], [8.339, 5.241, 7.55], [8.464, 3.611, 5.532], [7.611, 1.519, 9.094], [9.925, 0.045, 11.793], [8.418, 5.761, 12.082], [5.459, 1.636, 12.445], [4.161, 2.634, 6.716], [5.199, 0.071, 7.865], [8.218, 5.172, 5.931], [0.951, 0.298, 6.212], [2.693, 2.35, 6.044], [10.4, 7.28, 5.932], [2.547, 5.174, 7.475], [3.906, 0.121, 8.843], [10.253, 8.614, 10.013], [8.208, 7.57, 8.831], [5.4, 6.366, 7.398], [3.919, 6.022, 5.348], [6.625, 0.3, 8.573], [1.715, 1.569, 8.373], [3.005, 1.9, 10.628], [4.995, 1.237, 6.739], [9.597, 8.398, 8.562], [3.162, 4.442, 8.803], [3.12, 7.67, 7.276], [1.366, 6.71, 5.53], [6.946, 5.351, 11.471], [2.229, 8.138, 20.007], [1.779, 9.693, 24.648], [1.78, 6.196, 24.652], [5.066, 9.657, 20.824], [4.411, 4.403, 20.527], [1.778, 2.693, 24.649], [5.785, 0.845, 16.145], [6.346, 2.814, 16.956], [3.909, 1.209, 20.518], [7.714, 8.534, 19.389], [3.093, 2.975, 20.118], [0.226, 6.222, 20.987], [5.574, 2.658, 20.974], [4.184, 4.446, 22.639], [5.029, 7.908, 18.816], [9.434, 4.451, 22.638], [2.93, 7.944, 24.224], [4.99, 1.067, 18.81], [10.222, 9.685, 20.883], [9.438, 7.943, 22.639], [10.441, 7.85, 18.816], [2.927, 0.944, 24.221], [6.705, 0.946, 22.835], [3.758, 8.006, 16.744], [0.344, 9.694, 23.119], [5.595, 6.195, 23.123], [9.226, 7.771, 20.448], [9.338, 1.054, 20.47], [9.431, 0.95, 22.636], [1.459, 4.446, 22.834], [9.471, 9.698, 24.587], [9.469, 2.698, 24.588], [5.337, 9.521, 16.96], [9.472, 6.195, 24.594], [7.26, 0.578, 17.706], [3.13, 7.986, 14.901], [1.22, 9.608, 19.013], [9.577, 4.47, 20.454], [6.709, 4.447, 22.833], [3.1, 5.829, 20.032], [2.358, 6.571, 17.368], [2.326, 9.368, 17.434], [4.181, 0.945, 22.638], [7.032, 6.195, 24.652], [4.222, 9.696, 24.596], [0.007, 2.662, 21.038], [6.642, 2.379, 18.992], [8.176, 0.946, 24.22], [2.27, 0.342, 20.079], [4.222, 6.193, 24.592], [8.181, 7.944, 24.223], [1.464, 7.945, 22.833], [2.927, 4.443, 24.223], [7.028, 2.697, 24.65], [6.712, 7.944, 22.834], [5.591, 2.696, 23.122], [7.03, 9.694, 24.649], [6.178, 9.741, 18.968], [0.28, 4.664, 18.813], [5.592, 9.694, 23.124], [7.42, 0.698, 20.153], [8.269, 5.976, 20.234], [0.342, 2.696, 23.119], [5.616, 4.309, 18.907], [8.179, 4.446, 24.222], [1.456, 0.945, 22.832], [1.42, 6.374, 19.074], [0.344, 6.196, 23.123], [5.395, 6.221, 21.072], [4.095, 7.72, 20.554], [4.186, 7.951, 22.642], [4.218, 2.695, 24.591], [6.767, 6.36, 18.237], [9.128, 0.157, 16.543], [7.291, 9.329, 12.552], [8.457, 3.022, 19.534], [4.309, 4.314, 16.823], [4.83, 10.46, 14.389], [7.942, 3.122, 15.258], [4.72, 2.364, 14.993], [10.308, 0.706, 18.677], [7.428, 0.934, 15.071], [3.34, 8.818, 12.947], [0.45, 6.974, 14.845], [9.657, 2.318, 16.401], [5.063, 6.326, 16.56], [0.881, 2.65, 17.812]]}, "structure_after_r2SCAN": {"cell_angstrom": [10.5, 10.5, 30.0], "elements": "O Si O Si O O O Si Si Si Si O O O O O O O Si O O O O O O O O Si Si O O O Si Si Si Si O O O O O Si O Si Si O O Si O O O Si Si Si O O Si O O O O O O O O O O Si Si O O Si O O O O Hf O Hf O Hf O O O O O O O Hf O O O O Hf O Hf Hf Hf Hf Hf O O O O O O O O Hf Hf O O O O O O O O Hf Hf O O Hf O Hf O O Hf O Hf O Hf O O Hf O Hf O Hf Hf O Hf O O Pb Pb Cs O Pb O Pb O O O Pb Cs O O Pb", "tags": "111000110111011110001100110111010010110011110001111000000001000001000001122112111111121221121221221122221211112111222112122222222112112122121122111111111111111", "positions_angstrom": [[9.339, 3.412, 11.118], [4.462, 1.228, 13.663], [6.651, 2.294, 10.144], [8.991, 2.382, 6.451], [5.299, 9.043, 7.35], [9.316, 6.219, 5.365], [2.905, 1.307, 13.157], [9.551, 1.674, 11.398], [4.609, 7.704, 7.933], [2.052, 4.99, 11.428], [6.7, 2.363, 11.759], [1.721, 10.193, 10.285], [9.418, 9.768, 7.712], [0.644, 2.083, 11.894], [7.133, 5.304, 9.855], [3.064, 6.293, 11.46], [4.393, 5.121, 9.613], [3.86, 3.095, 8.238], [1.38, 1.75, 6.81], [6.755, 5.609, 5.357], [2.618, 3.797, 12.362], [4.56, 7.684, 9.577], [10.026, 8.776, 5.364], [5.055, 3.831, 6.098], [6.476, 3.932, 12.145], [8.985, 1.193, 9.883], [8.08, 2.36, 7.805], [4.452, 6.404, 10.576], [9.664, 4.954, 11.254], [1.121, 8.626, 12.364], [10.437, 7.407, 7.563], [8.097, 1.712, 12.319], [5.292, 5.45, 6.031], [2.692, 6.386, 6.382], [2.588, 0.801, 9.504], [8.342, 5.941, 8.991], [5.702, 6.393, 11.637], [9.711, 5.631, 9.782], [0.071, 2.704, 6.723], [8.96, 0.892, 5.746], [1.958, 4.436, 9.895], [2.227, 2.236, 12.009], [0.57, 5.366, 11.973], [0.514, 9.498, 11.167], [9.948, 10.167, 6.214], [8.339, 5.241, 7.55], [8.464, 3.611, 5.532], [7.617, 1.51, 9.089], [9.93, 0.039, 11.788], [8.405, 5.714, 12.074], [5.46, 1.554, 12.405], [4.161, 2.634, 6.716], [5.199, 0.071, 7.865], [8.218, 5.172, 5.931], [0.951, 0.298, 6.212], [2.693, 2.35, 6.044], [10.4, 7.28, 5.932], [2.547, 5.174, 7.475], [3.906, 0.121, 8.843], [10.246, 8.609, 10.01], [8.208, 7.57, 8.831], [5.4, 6.366, 7.398], [3.919, 6.022, 5.348], [6.625, 0.3, 8.573], [1.715, 1.569, 8.373], [2.998, 1.892, 10.623], [4.995, 1.237, 6.739], [9.597, 8.398, 8.562], [3.162, 4.442, 8.803], [3.12, 7.67, 7.276], [1.366, 6.71, 5.53], [6.932, 5.312, 11.463], [2.162, 7.638, 19.879], [1.683, 9.196, 24.513], [1.684, 5.698, 24.517], [5.008, 9.166, 20.684], [4.324, 3.918, 20.398], [1.681, 2.196, 24.513], [5.766, 0.462, 16.056], [6.354, 2.378, 16.898], [3.844, 0.708, 20.374], [7.666, 8.049, 19.249], [3.034, 2.471, 19.954], [0.161, 5.733, 20.846], [5.496, 2.174, 20.846], [4.088, 3.949, 22.503], [4.976, 7.436, 18.665], [9.337, 3.954, 22.502], [2.833, 7.447, 24.088], [4.94, 0.588, 18.667], [10.155, 9.185, 20.763], [9.341, 7.446, 22.504], [10.378, 7.361, 18.67], [2.83, 0.447, 24.086], [6.608, 0.449, 22.7], [3.744, 7.564, 16.629], [0.247, 9.196, 22.984], [5.498, 5.698, 22.988], [9.17, 7.279, 20.312], [9.27, 0.559, 20.344], [9.334, 0.453, 22.501], [1.363, 3.949, 22.699], [9.374, 9.2, 24.452], [9.372, 2.201, 24.453], [5.278, 9.096, 16.797], [9.376, 5.698, 24.459], [7.228, 0.098, 17.579], [3.157, 7.673, 14.77], [1.159, 9.108, 18.886], [9.531, 3.978, 20.32], [6.612, 3.95, 22.697], [3.043, 5.345, 19.867], [2.314, 6.107, 17.218], [2.252, 8.893, 17.301], [4.084, 0.448, 22.503], [6.935, 5.698, 24.516], [4.125, 9.199, 24.461], [-0.052, 2.165, 20.899], [6.581, 1.921, 18.913], [8.079, 0.449, 24.085], [2.208, -0.165, 19.961], [4.125, 5.696, 24.456], [8.084, 7.447, 24.087], [1.368, 7.448, 22.697], [2.83, 3.946, 24.087], [6.931, 2.2, 24.514], [6.615, 7.447, 22.699], [5.494, 2.199, 22.987], [6.934, 9.197, 24.514], [6.137, 9.264, 18.831], [0.25, 4.165, 18.688], [5.496, 9.197, 22.988], [7.351, 0.21, 20.027], [8.215, 5.478, 20.082], [0.245, 2.199, 22.984], [5.554, 3.853, 18.8], [8.082, 3.949, 24.087], [1.359, 0.448, 22.696], [1.37, 5.892, 18.92], [0.247, 5.699, 22.987], [5.316, 5.734, 20.936], [4.035, 7.236, 20.412], [4.09, 7.454, 22.506], [4.121, 2.198, 24.456], [6.722, 5.863, 18.129], [9.112, -0.275, 16.43], [7.355, 9.213, 12.504], [8.405, 2.531, 19.42], [4.227, 3.909, 16.681], [4.774, 10.247, 14.234], [7.965, 2.738, 15.243], [4.76, 2.112, 14.969], [10.247, 0.198, 18.562], [7.4, 0.561, 14.964], [3.334, 8.638, 12.893], [0.407, 6.896, 14.896], [9.652, 1.858, 16.343], [5.023, 5.9, 16.397], [0.898, 2.141, 17.779]]}, "run_times": ["melt and quench of 2 cells with the learned potential PET-MAD, 64 runs (159 atoms): 3,173 to 6,071 s each on 4 vCPUs (AMD EPYC).", "r²SCAN relaxation, 127 runs (159 atoms): 117 to 1,198 s each on 16 vCPUs (AMD EPYC, Intel Xeon).", "HSE06 single point, 4 runs (159 atoms): 474 to 796 s each on 16 vCPUs (AMD EPYC, Intel Xeon)."]}